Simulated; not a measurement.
{"formula": "LaAgIn5", "space_group": "P4/mmm", "property": "surface energy and work function", "of": {"face": "(1 1 2)", "termination": "2 In, with LaAgIn at 0.25 Å beneath it as cut"}, "method": {"name": "r²SCAN on a slab", "program": "dft", "known_error": "In our r²SCAN tests, work functions were 0.2 eV too low on average and up to 0.7 (37 faces of 16 crystals), and five elements' mean surface energies within 21% of measurement; compounds' are untested."}, "notes": ["The surface stress is rough: in our test on one face of a metal, it went from 0.8 to 1.9 N/m with the mesh and the thickness.", "The cut breaks 14.1 In–In (3.09 to 3.44 Å), 8.5 La–In (3.33 to 3.44 Å) and 5.7 Ag–In (2.88 Å) bonds per nm², for the two new faces together.", "The slab is bare and stoichiometric. A learned potential (PET-OMat) chose its cut and starting positions, from which r²SCAN relaxed it. A reconstruction may have been missed, and no other thickness was tried."], "values": {"surface_energy_J_per_m2": 0.62, "work_function_eV": 3.89, "tensile_surface_stress_averaged_over_directions_N_per_m": 1.6, "outer_atoms_move_out_from_slab_middle_A": {"In": 0.06}}, "structure": {"cell": {"a": 4.863, "c": 7.653}, "sites": [["La", "1a", 0, 0, 0], ["Ag", "1b", 0, 0, 0.5], ["In", "1c", 0.5, 0.5, 0], ["In", "4i", 0, 0.5, 0.2979]], "relaxed_in": "r²SCAN", "starting_structure": "a calculated one from the Alexandria database", "slab": {"atoms": 35, "thickness_A": 12.8, "surface_cell": {"a": 6.88, "b": 10.29, "gamma": 90.0}}}, "ground_state": {"method": "r²SCAN", "program": "dft", "energy_above_hull_meV_per_atom": 11, "magnetic_order": "none"}, "run_times": {"this_property": ["The learned potential PET-OMat, first guess at the structure, which DFT may not use (7 atoms): 8 s on 4 vCPUs (AMD EPYC).", "The learned potential PET-OMat, screening and relaxations of candidate slabs, 3 runs (at most 112 atoms): from 31 s (1 face) to 3.1 min (13 faces) on 16 vCPUs (Intel Xeon), summing to 4.3 min.", "r²SCAN relaxation in a fixed cell, 5 runs (cell with vacuum): from 34 s (28 atoms, 36 k-points, 5 steps) to 87 s (42 atoms, 24 k-points, 5 steps) on 16 vCPUs, summing to 4.4 min.", "r²SCAN single point, 6 runs: from 10 s (14 atoms, 576 k-points) to 1.9 min (42 atoms, 48 k-points, cell with vacuum) on 16 vCPUs (AMD EPYC), summing to 4.5 min.", "r²SCAN single point, 4 runs: from 22 s (7 atoms, 1,296 k-points) to 74 s (7 atoms, 1,248 k-points) on 4 vCPUs (AMD EPYC), summing to 3.0 min.", "Together these used 3.7 vCPU-hours.", "These runs were for 5 cuts of its faces together."]}}